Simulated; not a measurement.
{"formula": "HfTiZn", "space_group": "P4/nmm", "property": "orbital make-up of the electronic states", "method": {"name": "r²SCAN, with Löwdin's projections of the states", "program": "our DFT code", "known_error": "In our tests on 61 crystals, our DFT code and VASP agreed within 0.05 eV on a centre and 1 point on a share nine times in ten, but another choice of orbitals often changes a share by 10 to 60% of itself, and typically moves a centre by 0.1 eV, or by 0.3 for an early metal's d and 0.7 for a metal's p."}, "notes": ["Our DFT code projects the states on free atoms' orbitals, made orthogonal by Löwdin's method, and our own script averages over energy, so counts and shares are approximate.", "A shell's centre is the mean energy of the middle 80% of its filled states, over all its element's atoms, and its marks are the means around their 10% and 90% points. Its count includes its share of the bonds, so a formally empty shell has one too.", "In our tests against measurement (in arXiv:1505.05245 and arXiv:2007.11150), r²SCAN put the d states of Zn and Cd 1.6 to 3.2 eV too high.", "Energies are from the Fermi level, and states are counted down to −17 eV. A shell may have gaps between its marks, so its centre is a mean and needn't be a level. Weight in a distant band can pull a mark far out, and the centre too.", "Densities of states are of both spins, and are converged to about 5%, except beside narrow peaks and in dips. Those at the Fermi level are averaged over about 0.1 eV, so beside a steep edge they take in its tail.", "The rest of the states lies in shells that aren't named, such as most elements' outer s, or in no orbital, as between the atoms. Most metals' empty p shells aren't projected on, so their neighbours' counts and shares take in part of that weight.", "These states are calculated without spin–orbit coupling, which would split Hf 5d."], "structure": {"origin_choice": 2, "cell": {"a": 3.154, "c": 10.731}, "sites": [["Hf", "2c", 0.25, 0.25, 0.0981], ["Ti", "2c", 0.25, 0.25, 0.42], ["Zn", "2c", 0.25, 0.25, 0.7262]], "relaxed_in": "r²SCAN", "starting_structure": "a calculated one from the Open Quantum Materials Database"}, "values": {"filled_shells": {"Hf 5d": {"electrons_per_atom": 3.2, "centre_eV": -1.81, "lower_mark_eV": -4.4, "upper_mark_eV": -0.5}, "Ti 3d": {"electrons_per_atom": 3.0, "centre_eV": -1.31, "lower_mark_eV": -3.4, "upper_mark_eV": -0.4}, "Zn 3d": {"electrons_per_atom": 9.9, "centre_eV": -7.33, "lower_mark_eV": -7.5, "upper_mark_eV": -7.2}}, "states_at_the_fermi_level_per_eV_per_atom": 0.88, "mean_states_per_eV_per_atom_in_ranges_from_the_fermi_level": {"−1.5 to 0 eV": 0.95, "−0.3 to 0 eV": 0.72, "0 to 0.3 eV": 0.82, "0 to 1.5 eV": 0.99}, "shares_at_the_fermi_level_percent": {"Ti 3d": 43, "Hf 5d": 33, "Zn 3d": 1, "the rest": 24}, "states_at_the_fermi_level_per_eV_per_atom_of_its_element": {"Hf 5d": 0.86, "Ti 3d": 1.12, "Zn 3d": 0.019}}, "ground_state": {"method": "r²SCAN", "program": "our DFT code", "energy_above_hull_meV_per_atom": 9, "magnetic_order": "none"}, "notes_on_the_results": {"notes": ["Within 1.5 eV of the Fermi level the density of states, per eV and atom and averaged over about 0.1 eV, is highest (1.49) at −0.85 eV. It stays above half of that from −1.88 to −0.63 eV, which reaches beyond those 1.5 eV. Within 1.5 eV of the Fermi level it is lowest (0.62) at −0.55 eV."]}, "run_times": {"this_property": ["Our DFT code, r²SCAN single point with density of states (6 atoms, 484 k-points, 2,646-point k-mesh for the density of states): 26 s on 4 vCPUs (AMD EPYC)."]}}